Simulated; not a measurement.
{"formula": "VW2Al", "space_group": "Ama2", "property": "surface energy and work function", "of": {"face": "(0 1 1)", "terminations": ["VWAl, with W at 1.22 Å beneath it as cut", "V, with W2Al at 1.22 Å beneath it as cut"]}, "method": {"name": "r²SCAN on a slab", "program": "dft", "known_error": "In our r²SCAN tests, work functions were 0.2 eV too low on average and up to 0.7 (37 faces of 16 crystals), and five elements' mean surface energies within 21% of measurement; compounds' are untested."}, "notes": ["The surface stress is rough: in our test on one face of a metal, it went from 0.8 to 1.9 N/m with the mesh and the thickness.", "The cut breaks 20.6 V–W (2.44 to 3.04 Å), 12.4 V–Al (2.69 to 2.72 Å), 12.4 W–Al (2.72 Å), 8.3 V–V (3.04 Å) and 8.3 W–W (3.00 Å) bonds per nm², for the two new faces together.", "The slab's two sides differ, so its energy and stress are their means, and any pair of numbers is in the order of the terminations.", "The slab is bare and stoichiometric. A learned potential (PET-OMat) chose its cut and starting positions, from which r²SCAN relaxed it, with its middle held. A reconstruction may have been missed, and no other thickness was tried.", "The values leave out spin–orbit coupling."], "values": {"mean_surface_energy_J_per_m2": 2.97, "work_function_eV": [4.56, 3.62], "mean_tensile_surface_stress_averaged_over_directions_N_per_m": 1.5, "outer_atoms_move_out_from_slab_middle_A": [{"Al": 0.11, "W": -0.19, "V": -0.18}, {"V": -0.09}]}, "structure": {"cell": {"a": 4.975, "b": 6.877, "c": 6.906}, "sites": [["V", "4b", 0.25, 0.1275, 0], ["W", "4a", 0, 0, 0.3818], ["W", "4b", 0.25, 0.3757, 0.2517], ["Al", "4b", 0.25, 0.2576, 0.6281]], "relaxed_in": "r²SCAN", "starting_structure": "a calculated one from the Open Quantum Materials Database", "slab": {"atoms": 24, "thickness_A": 14.6, "surface_cell": {"a": 4.87, "b": 4.97, "gamma": 90.0}}}, "ground_state": {"method": "r²SCAN", "program": "dft", "energy_above_hull_meV_per_atom": 12, "magnetic_order": "none"}, "notes_on_the_results": {"notes": ["Another cut of this face gives 2.99 J/m², as the mean of its two sides."]}, "run_times": {"this_property": ["The learned potential PET-OMat, first guess at the structure, which DFT may not use (8 atoms): 13 s on 4 vCPUs (AMD EPYC).", "The learned potential PET-OMat, screening and relaxations of candidate slabs, 3 runs (at most 112 atoms): from 53 s (1 face) to 4.0 min (15 faces) on 16 vCPUs (AMD EPYC), summing to 5.8 min.", "r²SCAN relaxation in a fixed cell, 6 runs (cell with vacuum): from 76 s (24 atoms, 64 k-points, 7 steps) to 4.4 min (48 atoms, 36 k-points, 10 steps) on 16 vCPUs (Intel Xeon), summing to 14 min.", "r²SCAN single point, 11 runs: from 25 s (8 atoms, 2,016 k-points) to 3.0 min (48 atoms, 64 k-points, cell with vacuum) on 16 vCPUs (Intel Xeon), summing to 15 min.", "Together these used 9.4 vCPU-hours.", "These runs were for 6 cuts of its faces together."]}}